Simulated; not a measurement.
{"formula": "BaMg2Hf2O7", "space_group": "I4/mmm", "property": "lattice thermal conductivity", "of": {"temperature_K": 600}, "method": {"name": "the phonons' Boltzmann equation with three-phonon, four-phonon and isotope scattering, and wave-like tunnelling between branches, on forces from r²SCAN", "program": "The DFT code, phono3py 4.13 and FourPhonon 1.3, with our own scripts for the force constants", "known_error": "In our tests near 300 K, some in PBEsol, crystals that were too anharmonic for this method or had imaginary modes came out at 0.3 to 4 times the measured value."}, "notes": ["The crystal is taken as perfectly ordered, and any mixing of its elements on one kind of site, as in a solid solution, would usually lower the conductivity, and greatly if their masses differ widely.", "Wavevectors q are in the reciprocal axes of the conventional cell.", "The values leave out spin–orbit coupling.", "The remaining notes are on the crystal's structure and ground state.", "The gap in r²SCAN is typically 20 to 30% too narrow, by our tests."], "caution": "Some of these results are doubtful; see the notes after them.", "values": {"conductivity_W_per_m_K": null}, "structure": {"cell": {"a": 4.163, "c": 17.52}, "sites": [["Ba", "2a", 0, 0, 0], ["Mg", "4d", 0, 0.5, 0.25], ["Hf", "4e", 0, 0, 0.3823], ["O", "2b", 0, 0, 0.5], ["O", "4e", 0, 0, 0.2631], ["O", "8g", 0, 0.5, 0.1223]], "relaxed_in": "r²SCAN", "starting_structure": "a calculated one from the Alexandria database"}, "ground_state": {"method": "r²SCAN", "program": "dft", "energy_above_hull_meV_per_atom": 54, "magnetic_order": "none"}, "notes_on_the_results": {"notes": ["The conductivity isn't settled, since at 600 K the calculated widths of its phonons are on average 10.1% of their frequencies, and we trust this perturbation theory only up to 8%. Without four-phonon scattering, whose calculated rates are unsure once they are so high, the mean width would be 6.1%. The fitted force constants give no imaginary phonon.", "The solution itself came to 2.27 W/(m K), as a mean over directions. That and the figures below may be far off, and count as no values. In our tests, crystals that were too anharmonic mostly came out at 0.4 to 0.9 times their measured conductivities, but CuI at 4 times. The force constants were fitted to the forces in 76 randomly displaced supercells, with Born charges found by perturbation theory with r²SCAN.", "By direction, the solution came to 2.80 W/(m K) in the plane of a and b, and 1.20 along c.", "The heat capacity is 3.07 MJ/(m³ K). In displacements as large as classical thermal motion's, the cubic forces are 19% of the harmonic ones. The strongest bonds set that figure, which says little of a loosely held atom. Over all the modes, most of which carry little heat, the phonons' widths are on average 10.1% of their frequencies, and would be 6.1% without four-phonon scattering. Four-phonon collisions make 23% of the scattering of those that carry the heat.", "Half of the heat is carried by phonons below 97 cm⁻¹, and nine tenths below 403, in a spectrum that reaches 815. Half is carried by free paths of over 2.5 nm, in modes that hold 2.5% of the heat capacity. Half is carried by phonons that are faster than 2.9 km/s, and half by those that live longer than 1.1 ps. These medians follow whichever modes still carry the heat, so more scattering can raise them. Those figures are of the mean over directions. In the worst one, half of the heat is carried by modes that hold 0.16% of the heat capacity, and the carriers' velocities have a median component that way of 2.1 km/s, and their lifetimes a median of 3.7 ps. In the best, those are 2.0%, 2.3 km/s and 0.82 ps.", "By frequency, in steps of 100 cm⁻¹ from zero, the shares of the heat are 50, 13, 12, 15, 4 and 4%, with 2% above 600. By branch, counted from the lowest at each wavevector, the first 6 carry 12, 21, 13, 4, 3 and 3%, and the other 30 together 44%.", "These are the 8 modes with the largest shares of the heat on this mesh of 726 wavevectors, each with its number of equivalent wavevectors, its frequency, speed and lifetime, and their joint share: branch 2 at q = (1/11, 0, 0), ×4, 27 cm⁻¹, 3.5 km/s, 42 ps, 9.3%; branch 3 at q = (1/11, 0, 0), ×4, 50 cm⁻¹, 6.3 km/s, 6.2 ps, 4.6%; branch 1 at q = (1/11, 0, 1/3), ×8, 34 cm⁻¹, 3.2 km/s, 11 ps, 3.6%; branch 3 at q = (1/11, 1/11, 0), ×4, 67 cm⁻¹, 5.8 km/s, 5.0 ps, 2.6%; branch 3 at q = (1/11, 0, 1/3), ×8, 60 cm⁻¹, 5.4 km/s, 2.9 ps, 2.6%; branch 1 at q = (1/11, 0, 0), ×4, 26 cm⁻¹, 3.3 km/s, 11 ps, 2.2%; branch 1 at q = (1/11, 1/11, 0), ×4, 36 cm⁻¹, 3.1 km/s, 8.7 ps, 1.3%; branch 2 at q = (1/11, 0, 1/3), ×8, 35 cm⁻¹, 3.2 km/s, 3.7 ps, 1.1%. The modes nearest Γ also stand for the longer waves that the mesh misses, so their shares, and those of the lowest frequencies, depend on the mesh. The four-phonon rates are sampled at random, so the lifetime and share of a mode that is scattered mostly that way can be far off.", "It would be 27% higher without four-phonon scattering, the same with one isotope of each element, and the same by relaxation times. Tunnelling between modes gives 30% of it, or 0.69 W/(m K), which is left out of the shares of the heat above. Our own correction for the longest sound waves, which phono3py's mesh samples poorly, gives 9% of the conductivity. In grains of 100 nm, whose walls scatter every phonon, it is 2.03 W/(m K), or 89% as much. That includes 0.69 W/(m K) of tunnelling, which was calculated again with the walls' scattering added to the modes' widths. Of the heat in those grains, tunnelling aside, half is carried below 130 cm⁻¹ and nine tenths below 424, and the lowest three branches carry 39%. With tunnelling, the conductivity within such a grain is 2.50 W/(m K) along a, 2.50 along b and 1.11 along c. Tunnelling isn't calculated again for the mean values without four-phonon scattering and with one isotope of each element, but is held at 0.69 W/(m K).", "By the fitted force constants, the lowest optical mode at Γ is 90 cm⁻¹, moving the atoms mostly perpendicular to c, with 94% of its kinetic energy on Hf; and the lowest mode of the waves that double the cell, at the zone-boundary point q = (0, 0, 1), is 54 cm⁻¹, moving the atoms mostly perpendicular to c, with 53% of its kinetic energy on Hf and 41% on Ba. A mode can be low because its atoms are heavy, so these shares needn't show which atom is held most loosely.", "At 600 K its phonons are strongly damped. Heat then also shifts their frequencies, which is left out, and can change the value by a third or more.", "A separate calculation of its harmonic spectrum, by frozen waves, found no imaginary mode at its own wavevectors."]}, "run_times": {"this_property": ["Drawing of randomly displaced supercells: 1 s on 4 vCPUs (AMD EPYC).", "r²SCAN single point, 48 runs: from 8 s (48 atoms, 12 k-points) to 14 s (60 atoms, 2×2×2 k-mesh) on 16 vCPUs, summing to 8.1 min.", "r²SCAN single point, 32 runs: from 10 s (36 atoms, 6 k-points) to 26 s (36 atoms, 12 k-points) on 4 vCPUs (AMD EPYC), summing to 10 min.", "r²SCAN DFPT permittivity and Born charges with their ground state (12 atoms, 64 k-points, further k-points of its own for the field's response): 27 s on 4 vCPUs (AMD EPYC).", "phono3py and FourPhonon, phonon Boltzmann transport with three-phonon scattering and randomly sampled four-phonon processes, after a fit of force constants to given forces (12 atoms, 726 three-phonon q-points): 3.9 min on 16 vCPUs (AMD EPYC).", "Together these used 3.9 vCPU-hours."]}}